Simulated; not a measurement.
{"material": "amorphous Si₁O₁.₂₂N₀.₅₂ on Si", "family": "amorphous insulators on silicon, germanium and other cubic channels", "design": {"channel": "Si", "host": "Si", "guest": "Si", "share": 0.2, "nitrogen": 0.3}, "what": "one periodic stack of amorphous Si₁O₁.₂₂N₀.₅₂ and Si(001), with two interfaces", "formula": "N30O71Si138", "method": "A stack is periodic, with two abrupt interfaces on Si(001), and has no native oxide, interlayer, hydrogen or fixed charge. The insulator has just enough extra anions to take the electrons of the faces' cut bonds. The insulator was melted and quenched between the faces by the learned potential PET-MAD, with every mass set to 25 u, under restraints that keep the channel whole, its back bonds free of anions, the anions apart and the film unpolarised. Then r²SCAN relaxed it for up to about eight steps at one k-point, with the channel's inner planes held, and lined up the two sides by the potentials at their atoms. The insulator's edges are medians over 6 cells of the glass alone, which PET-MAD quenched and r²SCAN relaxed. They are from PBE0 with 1/ε∞ of exact exchange, in one snapshot of PET-MAD's zero-point and 300 K vibrations. The channel's edges are HSE06's at r²SCAN's lattice, with the valence edge raised as spin–orbit coupling raises r²SCAN's. The code is our DFT code, but for the channel's lattice and spin–orbit shift and the glass's ε∞, which are VASP's.", "check_against_measurements": {"summary": "This method failed its check, against internal photoemission from one group on 12 channels and photoemission from seven groups on silicon. Between channels, a change in the insulator's conduction edge over the channel's valence edge was 0.68 eV off (root mean square), where 0.5 was allowed and predicting no change gives 0.70. A change of insulator was 0.69 eV off for electrons, against 0.64, and 0.87 for holes, against 0.92. Without silica, both were about twice as far off as predicting no change. Against internal photoemission, the conduction edges of insulators other than silica lay 0.5 eV too low on silicon, on average, and 0.5 eV too high on germanium. Barriers for holes were 0.7 eV too high on average, and Al₂O₃'s and HfO₂'s on silicon 0.9 to 2.3 eV too high. Nine of the alloy channels weren't compared, SiGe among them. The channel's gap, which the barrier for electrons subtracts, is unchecked, as are the density, the permittivity and the bonds.", "properties": {}}, "caveats": ["The potential feels no long-range field, and it sets where the ions near the interface end up, and so the interface's dipole. Melting eight pairs again in r²SCAN moved their mean barriers by up to 0.7 eV, and the standard errors leave that out.", "A stack has a gap if r²SCAN gives it over 0.3 eV at its one k-point. The others are averaged in, and the mean is unsound if they are the majority.", "By our own rule, a cell is partly crystallised if its cations' strongest Bragg peak is over half a perfect crystal's. Glassy ones have 0.15 to 0.4 of it, and some lie between.", "The hybrid's gaps of these glasses can miss those of real films by about 2 eV either way. Silica's is 9.9 eV against a measured 8.9 (Afanas'ev and Stesmans, 2000)."], "against_photoemission": "This very pair wasn't compared. In the check's SiO₂ on Si, the insulator's conduction edge over the channel's valence edge is 0.11 eV below the median of 3 series of measurements (whose values span 0.2 eV), and the barrier for holes is 1.13 eV above the median of 5 series of measurements (whose values span 0.5 eV). Nitrogen moves the valence edge, and this design may miss by another amount.", "this_stack": {"electron_barrier_ev": 2.069, "hole_barrier_ev": 3.392, "r2scan_gap_at_one_k_point_ev": 1.163}, "mean_of_all_stacks": {"electron_barrier_ev": 2.329, "hole_barrier_ev": 3.129, "percent_with_a_gap": 60.0}, "partly_crystallised": false, "strongest_bragg_peak_of_the_cations": 0.183, "mean_atom_of_the_channel_faces": {"bonds_to_insulator_anions": 2.062, "bonds_to_insulator_cations": 0.188, "bonds_along_the_face": 0.0, "share_with_under_four_bonds": 0.0}, "largest_force_left_ev_angstrom": 0.048, "quench_ps": 13.8, "structure_from_learned_potential": {"lattice_angstrom": [[10.88, 0.0, 0.0], [0.0, 10.88, 0.0], [0.0, 0.0, 31.763]], "sites_fractional": [["Si", 0.0388, 0.0178, 0.4255], ["Si", 0.2235, 0.2463, 0.4297], ["Si", 0.027, 0.5493, 0.4203], ["Si", 0.2548, 0.7366, 0.4226], ["Si", 0.514, 0.0283, 0.4275], ["Si", 0.7623, 0.2093, 0.4331], ["Si", 0.5122, 0.5109, 0.4237], ["Si", 0.7029, 0.7506, 0.4291], ["Si", 0.1205, 0.384, 0.3843], ["Si", 0.373, 0.1426, 0.3884], ["Si", 0.1448, 0.8818, 0.3828], ["Si", 0.3785, 0.6162, 0.3783], ["Si", 0.6442, 0.366, 0.3922], ["Si", 0.8892, 0.1182, 0.383], ["Si", 0.6099, 0.8833, 0.3815], ["Si", 0.865, 0.6487, 0.3873], ["Si", 0.0011, 0.2539, 0.3417], ["Si", 0.2623, 0.0101, 0.3418], ["Si", 0.0031, 0.7599, 0.3433], ["Si", 0.2476, 0.4957, 0.3398], ["Si", 0.5083, 0.2565, 0.3453], ["Si", 0.7517, 0.0001, 0.3422], ["Si", 0.4984, 0.7504, 0.3396], ["Si", 0.7538, 0.503, 0.3457], ["Si", 0.125, 0.125, 0.2997], ["Si", 0.375, 0.375, 0.2997], ["Si", 0.125, 0.625, 0.2997], ["Si", 0.375, 0.875, 0.2997], ["Si", 0.625, 0.125, 0.2997], ["Si", 0.875, 0.375, 0.2997], ["Si", 0.625, 0.625, 0.2997], ["Si", 0.875, 0.875, 0.2997], ["Si", 0.0, 0.0, 0.2569], ["Si", 0.25, 0.25, 0.2569], ["Si", 0.0, 0.5, 0.2569], ["Si", 0.25, 0.75, 0.2569], ["Si", 0.5, 0.0, 0.2569], ["Si", 0.75, 0.25, 0.2569], ["Si", 0.5, 0.5, 0.2569], ["Si", 0.75, 0.75, 0.2569], ["Si", 0.125, 0.375, 0.2141], ["Si", 0.375, 0.125, 0.2141], ["Si", 0.125, 0.875, 0.2141], ["Si", 0.375, 0.625, 0.2141], ["Si", 0.625, 0.375, 0.2141], ["Si", 0.875, 0.125, 0.2141], ["Si", 0.625, 0.875, 0.2141], ["Si", 0.875, 0.625, 0.2141], ["Si", 0.0, 0.25, 0.1713], ["Si", 0.25, 0.0, 0.1713], ["Si", 0.0, 0.75, 0.1713], ["Si", 0.25, 0.5, 0.1713], ["Si", 0.5, 0.25, 0.1713], ["Si", 0.75, 0.0, 0.1713], ["Si", 0.5, 0.75, 0.1713], ["Si", 0.75, 0.5, 0.1713], ["Si", 0.125, 0.125, 0.1284], ["Si", 0.375, 0.375, 0.1284], ["Si", 0.125, 0.625, 0.1284], ["Si", 0.375, 0.875, 0.1284], ["Si", 0.625, 0.125, 0.1284], ["Si", 0.875, 0.375, 0.1284], ["Si", 0.625, 0.625, 0.1284], ["Si", 0.875, 0.875, 0.1284], ["Si", 0.9967, 0.0061, 0.0848], ["Si", 0.2548, 0.247, 0.0837], ["Si", 0.9973, 0.5043, 0.0843], ["Si", 0.2469, 0.7566, 0.0834], ["Si", 0.5063, 0.9996, 0.087], ["Si", 0.7446, 0.2541, 0.0848], ["Si", 0.5011, 0.4931, 0.0844], ["Si", 0.7495, 0.751, 0.0843], ["Si", 0.1289, 0.3784, 0.0435], ["Si", 0.3964, 0.1262, 0.0416], ["Si", 0.1173, 0.8944, 0.037], ["Si", 0.3693, 0.6147, 0.0452], ["Si", 0.6231, 0.3724, 0.0368], ["Si", 0.8743, 0.1341, 0.0429], ["Si", 0.6259, 0.8771, 0.0423], ["Si", 0.8673, 0.6283, 0.0385], ["Si", 0.9854, 0.2797, 0.0022], ["Si", 0.336, 0.9729, 0.9953], ["Si", 0.0166, 0.74, 0.0004], ["Si", 0.2251, 0.5195, 0.9982], ["Si", 0.5315, 0.2219, 0.9895], ["Si", 0.7393, 0.0201, 0.0006], ["Si", 0.49, 0.7445, 0.0055], ["Si", 0.7687, 0.476, 0.995], ["N", 0.3911, 0.3022, 0.8555], ["O", 0.1817, 0.5134, 0.508], ["Si", 0.909, 0.36, 0.5746], ["Si", 0.6624, 0.988, 0.4823], ["Si", 0.5253, 0.207, 0.6396], ["O", 0.7814, 0.0313, 0.5141], ["N", 0.1004, 0.3586, 0.6902], ["Si", 0.3376, 0.04, 0.6781], ["O", 0.8605, 0.3043, 0.6684], ["Si", 0.0551, 0.074, 0.5867], ["Si", 0.6366, 0.6884, 0.8381], ["O", 0.5949, 0.5818, 0.7432], ["O", 0.1846, 0.0001, 0.5935], ["O", 0.991, 0.3757, 0.5323], ["Si", 0.136, 0.377, 0.7484], ["N", 0.0136, 0.7966, 0.9466], ["N", 0.1957, 0.3637, 0.8003], ["O", 0.2587, 0.686, 0.9166], ["O", 0.1046, 0.6049, 0.7569], ["Si", 0.497, 0.8243, 0.6458], ["O", 0.6246, 0.2472, 0.6772], ["Si", 0.6951, 0.2087, 0.8456], ["Si", 0.6751, 0.0013, 0.6316], ["Si", 0.8666, 0.8499, 0.5862], ["N", 0.1751, 0.9874, 0.9915], ["O", 0.5047, 0.6882, 0.8134], ["Si", 0.9691, 0.6513, 0.775], ["N", 0.7117, 0.4821, 0.9437], ["Si", 0.4654, 0.6588, 0.4769], ["N", 0.5043, 0.9688, 0.4809], ["N", 0.0258, 0.1422, 0.6362], ["N", 0.5756, 0.1871, 0.8125], ["N", 0.4737, 0.4985, 0.9084], ["O", 0.716, 0.5851, 0.8138], ["O", 0.0129, 0.0405, 0.9184], ["O", 0.2575, 0.7514, 0.6043], ["O", 0.7389, 0.9147, 0.595], ["O", 0.5598, 0.8086, 0.7435], ["O", 0.6404, 0.6637, 0.8872], ["N", 0.0572, 0.2243, 0.9568], ["O", 0.4207, 0.709, 0.6636], ["Si", 0.453, 0.275, 0.8039], ["O", 0.3732, 0.9313, 0.6378], ["Si", 0.8447, 0.612, 0.5704], ["O", 0.4337, 0.0575, 0.8756], ["O", 0.0234, 0.0124, 0.7501], ["N", 0.988, 0.9314, 0.4636], ["Si", 0.3167, 0.4201, 0.8286], ["O", 0.0458, 0.5883, 0.8995], ["O", 0.3952, 0.1854, 0.7661], ["Si", 0.2141, 0.6813, 0.7309], ["O", 0.9583, 0.6078, 0.5366], ["O", 0.6458, 0.1235, 0.9803], ["Si", 0.7769, 0.9347, 0.8477], ["N", 0.5617, 0.678, 0.9672], ["O", 0.2669, 0.4363, 0.7271], ["Si", 0.6477, 0.9096, 0.7219], ["Si", 0.4937, 0.3442, 0.8959], ["Si", 0.8433, 0.2908, 0.771], ["O", 0.3542, 0.3993, 0.5483], ["O", 0.8184, 0.2428, 0.8193], ["N", 0.4653, 0.2432, 0.938], ["O", 0.2734, 0.5229, 0.8617], ["O", 0.2672, 0.4694, 0.9504], ["Si", 0.7236, 0.5415, 0.7655], ["O", 0.2747, 0.3102, 0.473], ["O", 0.8219, 0.9551, 0.9627], ["O", 0.1305, 0.133, 0.4397], ["Si", 0.4101, 0.4404, 0.5942], ["O", 0.8648, 0.9856, 0.8104], ["N", 0.3506, 0.77, 0.4647], ["Si", 0.0574, 0.3437, 0.8264], ["O", 0.9977, 0.9112, 0.6808], ["O", 0.8641, 0.8819, 0.8843], ["Si", 0.5356, 0.0518, 0.8396], ["Si", 0.923, 0.911, 0.9292], ["N", 0.9943, 0.335, 0.7736], ["Si", 0.2862, 0.8952, 0.5927], ["Si", 0.3082, 0.4322, 0.5009], ["Si", 0.984, 0.5172, 0.8605], ["O", 0.0478, 0.2305, 0.8633], ["O", 0.7103, 0.6599, 0.5546], ["N", 0.0086, 0.1119, 0.54], ["Si", 0.4157, 0.8585, 0.5054], ["N", 0.5746, 0.0931, 0.6104], ["N", 0.7929, 0.0654, 0.6615], ["Si", 0.1137, 0.6776, 0.9324], ["O", 0.8534, 0.6, 0.7477], ["Si", 0.4973, 0.6844, 0.7621], ["Si", 0.2947, 0.6515, 0.642], ["Si", 0.9866, 0.2038, 0.9088], ["Si", 0.5658, 0.6791, 0.5657], ["O", 0.8489, 0.2554, 0.9117], ["Si", 0.106, 0.9442, 0.7144], ["O", 0.6956, 0.8235, 0.8291], ["O", 0.1374, 0.6445, 0.4329], ["N", 0.3027, 0.4942, 0.6309], ["O", 0.5019, 0.5558, 0.5836], ["O", 0.418, 0.0065, 0.954], ["Si", 0.0041, 0.2907, 0.6546], ["O", 0.9708, 0.7972, 0.7722], ["N", 0.5906, 0.6426, 0.4431], ["O", 0.3916, 0.1688, 0.6635], ["N", 0.4993, 0.7324, 0.5217], ["O", 0.8166, 0.2478, 0.5617], ["O", 0.8503, 0.4709, 0.8755], ["O", 0.4711, 0.973, 0.8018], ["N", 0.6159, 0.8932, 0.6688], ["Si", 0.0328, 0.502, 0.5108], ["O", 0.0157, 0.3636, 0.6103], ["O", 0.9049, 0.8377, 0.538], ["N", 0.6505, 0.1015, 0.4443], ["Si", 0.5949, 0.5863, 0.929], ["O", 0.2408, 0.1166, 0.9198], ["O", 0.8864, 0.3822, 0.9853], ["Si", 0.9389, 0.0219, 0.6534], ["N", 0.1929, 0.6249, 0.6812], ["O", 0.1933, 0.0366, 0.6875], ["O", 0.353, 0.671, 0.7497], ["N", 0.6825, 0.052, 0.8611], ["O", 0.9626, 0.9508, 0.6062], ["O", 0.8205, 0.4745, 0.5861], ["O", 0.4881, 0.3307, 0.6139], ["O", 0.8838, 0.7142, 0.6058], ["O", 0.6044, 0.0462, 0.7376], ["Si", 0.8734, 0.1627, 0.5234], ["O", 0.7407, 0.3955, 0.7612], ["Si", 0.323, 0.5487, 0.9105], ["Si", 0.4678, 0.0544, 0.7584], ["O", 0.8107, 0.1874, 0.7357], ["Si", 0.1337, 0.0861, 0.9535], ["O", 0.3916, 0.9842, 0.7209], ["N", 0.1164, 0.6262, 0.9832], ["O", 0.431, 0.4212, 0.7924], ["O", 0.9646, 0.6179, 0.8238], ["O", 0.7912, 0.9022, 0.7349], ["Si", 0.7637, 0.204, 0.6872], ["Si", 0.875, 0.9, 0.4935], ["N", 0.7387, 0.8511, 0.471], ["N", 0.6464, 0.3231, 0.8792], ["N", 0.4209, 0.5083, 0.4718], ["O", 0.843, 0.2284, 0.4772], ["Si", 0.9061, 0.9283, 0.7663], ["O", 0.9744, 0.4956, 0.4642], ["O", 0.5339, 0.7895, 0.5985], ["Si", 0.217, 0.4643, 0.6786], ["Si", 0.391, 0.1131, 0.9203], ["Si", 0.768, 0.3864, 0.9057], ["O", 0.1834, 0.8274, 0.7295], ["O", 0.3625, 0.8283, 0.9975], ["O", 0.3435, 0.9101, 0.5463]]}, "structure_after_r2scan": {"lattice_angstrom": [[10.88, 0.0, 0.0], [0.0, 10.88, 0.0], [0.0, 0.0, 31.763]], "sites_fractional": [["Si", 0.0339, 0.0124, 0.4268], ["Si", 0.2169, 0.2402, 0.4308], ["Si", 0.0222, 0.5432, 0.4213], ["Si", 0.2482, 0.7296, 0.4242], ["Si", 0.5078, 0.0227, 0.4287], ["Si", 0.7556, 0.2025, 0.4344], ["Si", 0.5066, 0.5034, 0.4251], ["Si", 0.6954, 0.7435, 0.4302], ["Si", 0.1173, 0.3803, 0.3848], ["Si", 0.3681, 0.1385, 0.3892], ["Si", 0.1412, 0.8778, 0.3843], ["Si", 0.3749, 0.6114, 0.3798], ["Si", 0.6403, 0.3607, 0.3936], ["Si", 0.8849, 0.1142, 0.3846], ["Si", 0.6056, 0.8788, 0.3827], ["Si", 0.8603, 0.6444, 0.3886], ["Si", 0.9973, 0.2497, 0.3422], ["Si", 0.2582, 0.0055, 0.3422], ["Si", 0.0, 0.7563, 0.3439], ["Si", 0.2451, 0.493, 0.34], ["Si", 0.505, 0.2529, 0.3455], ["Si", 0.7482, 0.9972, 0.3427], ["Si", 0.4945, 0.7464, 0.3401], ["Si", 0.7506, 0.4999, 0.346], ["Si", 0.125, 0.125, 0.2997], ["Si", 0.375, 0.375, 0.2997], ["Si", 0.125, 0.625, 0.2997], ["Si", 0.375, 0.875, 0.2997], ["Si", 0.625, 0.125, 0.2997], ["Si", 0.875, 0.375, 0.2997], ["Si", 0.625, 0.625, 0.2997], ["Si", 0.875, 0.875, 0.2997], ["Si", 0.0, 0.0, 0.2569], ["Si", 0.25, 0.25, 0.2569], ["Si", 0.0, 0.5, 0.2569], ["Si", 0.25, 0.75, 0.2569], ["Si", 0.5, 0.0, 0.2569], ["Si", 0.75, 0.25, 0.2569], ["Si", 0.5, 0.5, 0.2569], ["Si", 0.75, 0.75, 0.2569], ["Si", 0.125, 0.375, 0.2141], ["Si", 0.375, 0.125, 0.2141], ["Si", 0.125, 0.875, 0.2141], ["Si", 0.375, 0.625, 0.2141], ["Si", 0.625, 0.375, 0.2141], ["Si", 0.875, 0.125, 0.2141], ["Si", 0.625, 0.875, 0.2141], ["Si", 0.875, 0.625, 0.2141], ["Si", 0.0, 0.25, 0.1713], ["Si", 0.25, 0.0, 0.1713], ["Si", 0.0, 0.75, 0.1713], ["Si", 0.25, 0.5, 0.1713], ["Si", 0.5, 0.25, 0.1713], ["Si", 0.75, 0.0, 0.1713], ["Si", 0.5, 0.75, 0.1713], ["Si", 0.75, 0.5, 0.1713], ["Si", 0.125, 0.125, 0.1284], ["Si", 0.375, 0.375, 0.1284], ["Si", 0.125, 0.625, 0.1284], ["Si", 0.375, 0.875, 0.1284], ["Si", 0.625, 0.125, 0.1284], ["Si", 0.875, 0.375, 0.1284], ["Si", 0.625, 0.625, 0.1284], ["Si", 0.875, 0.875, 0.1284], ["Si", 0.9972, 0.0042, 0.0859], ["Si", 0.2558, 0.2449, 0.0847], ["Si", 0.9973, 0.5032, 0.0849], ["Si", 0.2467, 0.7547, 0.0841], ["Si", 0.5083, 0.9969, 0.0875], ["Si", 0.7451, 0.2519, 0.0854], ["Si", 0.501, 0.4916, 0.0854], ["Si", 0.7498, 0.7496, 0.085], ["Si", 0.1279, 0.3737, 0.0449], ["Si", 0.394, 0.1228, 0.0435], ["Si", 0.114, 0.8883, 0.039], ["Si", 0.3668, 0.6097, 0.0466], ["Si", 0.6196, 0.3681, 0.0382], ["Si", 0.8727, 0.128, 0.0441], ["Si", 0.6242, 0.8713, 0.0428], ["Si", 0.8644, 0.6241, 0.0393], ["Si", 0.9833, 0.2739, 0.0048], ["Si", 0.3339, 0.9681, 0.9982], ["Si", 0.015, 0.7334, 0.0022], ["Si", 0.2231, 0.514, 0.0003], ["Si", 0.529, 0.2143, 0.9917], ["Si", 0.7379, 0.0137, 0.0023], ["Si", 0.487, 0.7384, 0.0074], ["Si", 0.7663, 0.4691, 0.9974], ["N", 0.3877, 0.2915, 0.8579], ["O", 0.1747, 0.5032, 0.5107], ["Si", 0.9019, 0.3481, 0.5758], ["Si", 0.6557, 0.9794, 0.4834], ["Si", 0.5189, 0.1961, 0.642], ["O", 0.7732, 0.0215, 0.5164], ["N", 0.0968, 0.341, 0.6921], ["Si", 0.332, 0.0279, 0.6801], ["O", 0.8572, 0.2883, 0.6735], ["Si", 0.047, 0.0601, 0.5884], ["Si", 0.634, 0.6752, 0.8403], ["O", 0.5898, 0.5695, 0.7463], ["O", 0.1766, 0.987, 0.5965], ["O", 0.9859, 0.3648, 0.5343], ["Si", 0.1319, 0.3545, 0.7499], ["N", 0.0108, 0.788, 0.9481], ["N", 0.1892, 0.3495, 0.8032], ["O", 0.2559, 0.6771, 0.918], ["O", 0.1001, 0.602, 0.7614], ["Si", 0.4886, 0.8106, 0.6481], ["O", 0.6189, 0.2351, 0.6798], ["Si", 0.6904, 0.1975, 0.8483], ["Si", 0.6681, 0.9865, 0.6339], ["Si", 0.8583, 0.8363, 0.5867], ["N", 0.1725, 0.9826, 0.9945], ["O", 0.501, 0.6755, 0.8163], ["Si", 0.9645, 0.6453, 0.7784], ["N", 0.7063, 0.4717, 0.9465], ["Si", 0.4569, 0.6511, 0.4784], ["N", 0.498, 0.9603, 0.4828], ["N", 0.0175, 0.1275, 0.6382], ["N", 0.571, 0.1768, 0.8154], ["N", 0.4696, 0.4895, 0.9104], ["O", 0.71, 0.5671, 0.817], ["O", 0.0089, 0.0329, 0.9207], ["O", 0.2487, 0.7405, 0.6075], ["O", 0.7313, 0.8992, 0.5979], ["O", 0.5537, 0.7961, 0.7466], ["O", 0.6384, 0.6535, 0.8895], ["N", 0.0541, 0.2166, 0.9594], ["O", 0.4117, 0.6968, 0.6667], ["Si", 0.448, 0.2624, 0.8061], ["O", 0.3655, 0.9194, 0.6404], ["Si", 0.8359, 0.599, 0.5711], ["O", 0.4307, 0.0465, 0.8783], ["O", 0.0155, 0.0024, 0.7507], ["N", 0.9823, 0.9286, 0.4659], ["Si", 0.3108, 0.4064, 0.8308], ["O", 0.0452, 0.5732, 0.9021], ["O", 0.389, 0.1701, 0.7695], ["Si", 0.2083, 0.671, 0.7336], ["O", 0.9478, 0.5947, 0.537], ["O", 0.6442, 0.1176, 0.9824], ["Si", 0.7726, 0.9241, 0.8489], ["N", 0.5588, 0.671, 0.9691], ["O", 0.2589, 0.4236, 0.7301], ["Si", 0.6404, 0.8959, 0.7239], ["Si", 0.4895, 0.3349, 0.8981], ["Si", 0.8366, 0.2765, 0.7731], ["O", 0.347, 0.3895, 0.5499], ["O", 0.813, 0.2341, 0.8222], ["N", 0.4612, 0.2349, 0.9405], ["O", 0.2681, 0.5093, 0.864], ["O", 0.2642, 0.4624, 0.9527], ["Si", 0.7195, 0.5298, 0.7679], ["O", 0.2676, 0.3001, 0.4752], ["O", 0.8195, 0.9469, 0.9643], ["O", 0.1228, 0.1289, 0.4424], ["Si", 0.4023, 0.4285, 0.5957], ["O", 0.8569, 0.9796, 0.8114], ["N", 0.3405, 0.7618, 0.4677], ["Si", 0.0503, 0.3327, 0.8282], ["O", 0.9931, 0.8966, 0.6821], ["O", 0.8626, 0.8747, 0.8854], ["Si", 0.531, 0.0405, 0.8417], ["Si", 0.9201, 0.9025, 0.9305], ["N", 0.989, 0.3178, 0.776], ["Si", 0.279, 0.8833, 0.5947], ["Si", 0.3012, 0.4232, 0.502], ["Si", 0.9794, 0.5074, 0.8625], ["O", 0.0406, 0.2254, 0.8665], ["O", 0.7003, 0.647, 0.5571], ["N", 0.9996, 0.1008, 0.5425], ["Si", 0.4085, 0.8503, 0.5068], ["N", 0.5679, 0.08, 0.6141], ["N", 0.7859, 0.0502, 0.6645], ["Si", 0.1111, 0.6684, 0.9341], ["O", 0.8486, 0.5922, 0.7515], ["Si", 0.4915, 0.6718, 0.7649], ["Si", 0.2866, 0.6385, 0.6444], ["Si", 0.9807, 0.1952, 0.9121], ["Si", 0.5557, 0.6679, 0.5673], ["O", 0.8418, 0.2424, 0.9159], ["Si", 0.1, 0.933, 0.7155], ["O", 0.6957, 0.8089, 0.8308], ["O", 0.1309, 0.639, 0.4361], ["N", 0.2962, 0.4814, 0.6335], ["O", 0.4932, 0.5453, 0.5866], ["O", 0.4168, 0.9993, 0.9569], ["Si", 0.9976, 0.2757, 0.6564], ["O", 0.9642, 0.7911, 0.7769], ["N", 0.5833, 0.6357, 0.4454], ["O", 0.3867, 0.1573, 0.6668], ["N", 0.4899, 0.7228, 0.5238], ["O", 0.8093, 0.2362, 0.5635], ["O", 0.8505, 0.4557, 0.8796], ["O", 0.4658, 0.9607, 0.8046], ["N", 0.6073, 0.879, 0.6713], ["Si", 0.0259, 0.4901, 0.5115], ["O", 0.0053, 0.3506, 0.6127], ["O", 0.8967, 0.8269, 0.5388], ["N", 0.6441, 0.0947, 0.4467], ["Si", 0.5908, 0.5773, 0.9313], ["O", 0.2383, 0.1069, 0.9223], ["O", 0.8849, 0.3768, 0.9881], ["Si", 0.9314, 0.0068, 0.6548], ["N", 0.1876, 0.6107, 0.6846], ["O", 0.1878, 0.0284, 0.6903], ["O", 0.3465, 0.6598, 0.7534], ["N", 0.6777, 0.0398, 0.8634], ["O", 0.954, 0.9363, 0.6077], ["O", 0.814, 0.4626, 0.5881], ["O", 0.4795, 0.3188, 0.6163], ["O", 0.877, 0.7009, 0.6065], ["O", 0.5976, 0.0321, 0.7403], ["Si", 0.8657, 0.1518, 0.5246], ["O", 0.7384, 0.3844, 0.7628], ["Si", 0.3195, 0.5394, 0.9122], ["Si", 0.4604, 0.0391, 0.7605], ["O", 0.8, 0.1714, 0.7392], ["Si", 0.131, 0.0791, 0.9558], ["O", 0.3846, 0.97, 0.7231], ["N", 0.1156, 0.6211, 0.9854], ["O", 0.4236, 0.4079, 0.7943], ["O", 0.9574, 0.6112, 0.8273], ["O", 0.784, 0.8877, 0.7369], ["Si", 0.7569, 0.1886, 0.6899], ["Si", 0.8681, 0.8914, 0.4942], ["N", 0.7316, 0.8422, 0.4728], ["N", 0.6422, 0.3116, 0.8821], ["N", 0.4137, 0.5002, 0.4737], ["O", 0.8343, 0.22, 0.4794], ["Si", 0.8986, 0.9198, 0.7677], ["O", 0.9706, 0.4829, 0.4648], ["O", 0.5254, 0.7767, 0.601], ["Si", 0.211, 0.4507, 0.681], ["Si", 0.3884, 0.104, 0.9226], ["Si", 0.7626, 0.3745, 0.9089], ["O", 0.1785, 0.8176, 0.7312], ["O", 0.3595, 0.8233, 0.0001], ["O", 0.3391, 0.9, 0.5492]]}, "definitions": "The barrier for holes is the channel's valence edge less the insulator's, and that for electrons is the insulator's conduction edge less the channel's. By our own rule, the glass's valence edge passes over one filled level for every 20 anions, which in oxides usually puts it 0.2 to 0.7 eV under the highest, and with nitrogen can put it further. Its conduction edge passes over up to as many empty levels that are spread over fewer than ten atoms.", "run_times": ["r²SCAN and HSE06 on the channel's crystal in our DFT code (8 atoms): 26 s on 16 vCPUs (Intel Xeon).", "melt, quench and vibrations of the glass with PET-MAD, 6 runs (118 atoms): 2,823 to 2,901 s each on 4 vCPUs (AMD EPYC).", "r²SCAN relaxation of the glass in our DFT code, 6 runs (118 atoms): 81 to 374 s each on 16 vCPUs (AMD EPYC, Intel Xeon).", "levels of the glass in our DFT code, once with HSE06 and twice with dielectric-dependent PBE0, 6 runs (118 atoms): 159 to 203 s each on 16 vCPUs (AMD EPYC).", "melt and quench of the insulator on the channel with PET-MAD, 10 runs (239 atoms): 878 to 1,660 s each on 16 vCPUs (AMD EPYC).", "r²SCAN relaxation of the stack in our DFT code, 10 runs (239 atoms): 88 to 274 s each on 16 vCPUs (AMD EPYC, Intel Xeon)."]}